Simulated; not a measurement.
{"film": "fluorosilicate glass (SiOF) with 7% F", "guest": "K", "method": "Plane-wave PAW DFT in our DFT code, at Γ, in fixed periodic cells with one added atom of the guest. Many starts were proposed by a learned potential, and r²SCAN found every structure here, with a cutoff of 330 eV, coarse grids and a held total spin. Energies are single points at those structures, with a free spin and the program's search for lower electronic states, in r²SCAN, r²SCAN+rVV10 and PBEsol at 570 eV, and in HSE06 and DD-PBE0 at 510 eV. (The cutoffs are smooth, and the program's warnings quote their upper ends, 10% higher.) Another method may prefer another site, spin or path than r²SCAN's. DD-PBE0 is PBE0 with 1/ε∞ of exact exchange, here 0.48. A full shell with a wide gap was tested for a magnetic state only in r²SCAN. There is no spin–orbit coupling, and no thermal or zero-point term. A cell's highest filled and lowest empty Kohn–Sham levels are given where they lie at the guest, shifted for its images, which can put them outside the gap.", "cells": "The film is modelled by 5 periodic cells, with no surface, which were chosen from 12 for a low energy and a wide gap. Each was built from chosen groups, with no dangling bond, by Wooten, Winer and Weaire's bond switching on our own rough springs, at a chosen 2.1 g/cm³, so its chemistry is assumed, and a deposited film has more defects. The learned potential PET-MAD-S 1.6 then relaxed each, with or without a brief anneal, and kept whichever of 50 or more local disturbances lowered it, and r²SCAN+rVV10 relaxed it to zero stress. This record uses 3 of them.", "check_against_measurements": "We found no measured energy of solution or charge level to check these against. Ten ions' bonds in silica, two silicate glasses and As₂Se₃ were a mean of 3.7% from those in X-ray absorption, and mostly too long, which missed our mark of 3%. The measured ions have compensating charges nearby, which these lack, and six are in a glass of another composition.", "known_errors": "Cells scatter by a median 0.14 eV, and in 10 trials another seed's first search moved the stablest energy by a mean of 0.15 eV (each about 6% of a typical one), and at worst by 0.65 eV. In cells four times as large, 9 energies at charge +1 moved by a mean of 0.02 eV (about 1%), 16 at +2 by 0.10 eV (2%), and 10 at higher charges by 0.25 eV (5%), and at worst by 0.53 eV. About a tenth of charged sites have a potential that is centred away from the guest, and can be further off. VASP's r²SCAN, at the same structures, differed from 21 energies of solution by a mean of 0.04 eV (1.5%). A search twice as hard found a site over 0.1 eV lower for 16 of 81 charges, and ended that much higher for 3. Real films have rarer and deeper sites, and other defects, than a few small cells do, and their density may differ.", "film_alone": {"atoms_in_a_cell": {"Si": 36, "F": 8, "O": 68}, "density_g_per_cm3": 2.2, "r²SCAN_permittivity_at_Γ_as_a_median_of_three_cells": {"static": 3.58, "optical": 2.07}, "gap_at_Γ_eV": {"r²SCAN": 6.57, "r²SCAN+rVV10": 6.45, "PBEsol": 5.86, "HSE06": 7.68, "DD-PBE0": 10.86}}, "definitions": "An energy of solution is that of moving one atom from its own crystal (bcc K, relaxed in each semilocal method on a dense mesh), or from the vacuum, to the lowest site found in a cell. Any electrons go to or from the middle of that method's gap. A real contact sets another Fermi level, and each eV higher adds the charge × 1 eV, so a negative energy needn't mean that the metal dissolves. A charge is the whole cell's, and needn't be the guest's oxidation state. Its images are corrected by Kumagai and Oba's scheme. Charges from 0 to +1 were tried. A learned potential relaxed over 100 starts in a cell, in its voids and its bonds, and at each charge r²SCAN relaxed the lowest few and some others. The guest replaces no atom, so a slow reaction with the film could end lower. A charge has values only if r²SCAN leaves no loose electron, hole or spin in the film in at least half of the cells, though the film's own bonds may take up or give a pair of electrons. A level under 0 or over the gap lies in a band. Two of the film's atoms count as bonded up to 0.33 Å over their covalent radii's sum, unless both are Si, Ge, B or P and they share two or more N, O or C neighbours. A bond is listed as broken or made only if their distance also changes by over 0.5 Å, and a metal's contacts with metals, Si or Ge aren't listed.", "stablest_charge_at_mid-gap": {"r²SCAN": "+1", "r²SCAN+rVV10": "+1", "PBEsol": "+1", "HSE06": "+1", "DD-PBE0": "+1"}, "its_mean_energy_of_solution_eV": {"from_its_crystal": {"r²SCAN": -2.55, "r²SCAN+rVV10": -2.74, "PBEsol": -2.32}, "from_the_free_atom": {"r²SCAN": -3.4, "r²SCAN+rVV10": -3.66, "PBEsol": -3.24, "HSE06": -3.47, "DD-PBE0": -3.92}}, "references'_moments_μB": {"the_free_atom": 1.0}, "methods_agree_on": {"the_sign_from_its_crystal": true, "the_sign_from_the_free_atom": true}, "by_charge": {"+1": {"mean_from_its_crystal_eV": {"r²SCAN": -2.55, "r²SCAN+rVV10": -2.74, "PBEsol": -2.32}, "mean_from_the_free_atom_eV": {"r²SCAN": -3.4, "r²SCAN+rVV10": -3.66, "PBEsol": -3.24, "HSE06": -3.47, "DD-PBE0": -3.92}, "r²SCAN_lowest_sites": {"cell 1": {"from_its_crystal_eV": -2.62, "charge_correction_in_that_eV": 0.5, "film's_bonds_changed": "none", "neighbours_Å": "F 2.66, F 2.71, O 2.87, O 2.93, O 2.95", "guest's_Bader_charge_e": 0.94, "cell's_moment_μB": 0, "atoms_within_3.6_Å_of_the_guest_xyz": "F 0.31 2.60 -0.47; F 0.81 0.17 -2.58; O -1.66 -1.48 -1.81; O -0.22 -2.91 -0.19; O -1.95 0.10 2.21; O -3.23 0.55 -1.31; O -0.61 -2.06 2.80; Si -1.34 -3.01 -1.37"}, "cell 2": {"from_its_crystal_eV": -2.59, "charge_correction_in_that_eV": 0.51, "film's_bonds_changed": "none", "neighbours_Å": "F 2.69, F 2.74, O 2.84, O 2.87, O 3.19", "guest's_Bader_charge_e": 0.93, "cell's_moment_μB": 0, "atoms_within_3.6_Å_of_the_guest_xyz": "F 0.33 -1.13 2.41; F 2.22 -1.55 0.43; O -1.12 -2.57 -0.49; O -1.29 2.30 1.13; O -3.19 0.18 0.00; O -0.17 -1.76 -2.78; O -2.61 -1.91 1.54; Si -0.35 -3.05 -1.85; O -2.52 0.52 2.51; O 0.52 3.55 -0.32"}, "cell 3": {"from_its_crystal_eV": -2.43, "charge_correction_in_that_eV": 0.49, "film's_bonds_changed": "none", "neighbours_Å": "O 2.73, O 2.75, O 2.94, O 3.00, O 3.04, O 3.22, O 3.29", "guest's_Bader_charge_e": 0.92, "cell's_moment_μB": 0, "atoms_within_3.6_Å_of_the_guest_xyz": "O 0.95 -0.33 -2.54; O 0.93 -1.60 2.03; O -1.06 1.54 2.26; O -2.56 0.67 -1.42; O 0.82 2.80 0.84; O 1.62 -2.78 -0.12; O 3.09 0.29 -1.08; Si -0.32 2.97 1.98"}}}}, "charges_with_no_value": {"0": "In r²SCAN an electron lies in the film, away from the guest, in most or all of the cells."}, "run_times": ["the guest's starting places, by geometry alone, 3 runs: 12 to 13 s each on 4 vCPUs (AMD EPYC).", "relaxations with a learned potential, and not DFT, 12 runs (113 atoms): 4 to 50 s each on one shared H100.", "relaxations at each charge, in r²SCAN at the searches' cutoff, in our DFT code, 3 runs (113 atoms): 492 to 612 s each on 8 vCPUs (AMD EPYC).", "single points in r²SCAN, then r²SCAN+rVV10, then PBEsol, with the search for lower states, in our DFT code, 6 runs (112 to 113 atoms): 63 to 124 s each on 8 vCPUs (AMD EPYC).", "single points in HSE06, then DD-PBE0, with the search for lower states, in our DFT code, 6 runs (112 to 113 atoms): 13 to 23 s each on one H200.", "relaxations of the film with the guest taken out, in r²SCAN at the searches' cutoff, in our DFT code, 3 runs (112 atoms): 46 to 74 s each on 4 vCPUs (AMD EPYC).", "the free atom in r²SCAN, in our DFT code (1 atoms): 40 s on 8 vCPUs (AMD EPYC).", "the free atom in r²SCAN+rVV10, in our DFT code (1 atoms): 37 s on 8 vCPUs (AMD EPYC).", "the free atom in PBEsol, in our DFT code (1 atoms): 19 s on 8 vCPUs (AMD EPYC).", "the free atom in HSE06, in our DFT code (1 atoms): 25 s on 8 vCPUs (AMD EPYC).", "the free atom in DD-PBE0, in our DFT code (1 atoms): 44 s on 8 vCPUs (AMD EPYC).", "the guest's own crystal, relaxed in r²SCAN, in our DFT code (1 atoms): 12 s on 8 vCPUs (AMD EPYC).", "the guest's own crystal, relaxed in r²SCAN+rVV10, in our DFT code (1 atoms): 15 s on 8 vCPUs (AMD EPYC).", "the guest's own crystal, relaxed in PBEsol, in our DFT code (1 atoms): 11 s on 8 vCPUs (AMD EPYC)."]}